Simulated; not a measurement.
{"formula": "La2Ni2In", "space_group": "Pbam", "property": "electric field gradients and quadrupole couplings", "method": {"name": "r²SCAN", "program": "our DFT code", "known_error": "In our tests on 74 crystals, 83 quadrupole couplings of various elements lay typically 10% from the measured ones, and within 25% four times in five, though small ones can be far off."}, "notes": ["The gradients are for atoms at rest. Vzz is the tensor's principal value of largest size. A coupling is the size of eQVzz/h, for the isotope's tabulated quadrupole moment Q (Stone, IAEA, INDC(NDS)-0833, 2021). A site's number counts its element's sites in the structure's order.", "Spin–orbit coupling is left out, which can move the gradients at and beside In. In our tests it moved some heavy elements' by next to nothing, and Bi's in Bi₂Se₃ by over half."], "caution": "Some of these results are doubtful; see the notes after them.", "structure": {"cell": {"a": 7.619, "b": 15.439, "c": 3.889}, "sites": [["La", "4g", 0.1099, 0.2162, 0], ["La", "4g", 0.2445, 0.9641, 0], ["Ni", "4h", 0.0551, 0.0744, 0.5], ["Ni", "4h", 0.1912, 0.8185, 0.5], ["In", "4h", 0.0737, 0.6284, 0.5]], "relaxed_in": "r²SCAN", "starting_structure": "a calculated one from the Materials Project"}, "values": {"sites": {"La1": {"Vzz_1e21_V_per_m2": 3.8, "asymmetry": 0.89, "isotope": "139La", "quadrupole_coupling_size_MHz": 18.9, "highest_NQR_line_MHz": 3.71}, "La2": {"Vzz_1e21_V_per_m2": -2.39, "asymmetry": 0.43, "isotope": "139La", "quadrupole_coupling_size_MHz": 11.9, "highest_NQR_line_MHz": 2.51}, "Ni1": {"Vzz_1e21_V_per_m2": 6.09, "asymmetry": 0.23, "isotope": "61Ni", "quadrupole_coupling_size_MHz": 23.9, "highest_NQR_line_MHz": 12.0}, "Ni2": {"Vzz_1e21_V_per_m2": 6.11, "asymmetry": 0.23, "isotope": "61Ni", "quadrupole_coupling_size_MHz": 23.9, "highest_NQR_line_MHz": 12.1}, "In": {"Vzz_1e21_V_per_m2": -6.28, "asymmetry": 0.99, "isotope": "115In", "quadrupole_coupling_size_MHz": 117, "highest_NQR_line_MHz": 17.9}}}, "ground_state": {"method": "r²SCAN", "program": "our DFT code", "energy_above_hull_meV_per_atom": 0, "magnetic_order": "none"}, "notes_on_the_results": {"notes": ["By Löwdin's projections, In's p orbital along the axis of Vzz holds 0.82 electrons, and the two across it 0.72 each on average. These counts move charge from anions to cations, so they compare only between sites with like neighbours, and to about 0.03 electron. In our tests an imbalance of under 0.2 electron followed the gradient poorly.", "The gradient at Ni1 and Ni2 is less sure than the known error says. In our repeats of gradients over 0.3 × 10²¹ V/m² that passed our other checks, our DFT code's and VASP's sizes differed by over a quarter at 17 of 48 sites of Ni and 12 of 44 of Ir, against 4% of all others.", "At La1, La2, Ni1 and Ni2, a coarser mesh of k-points may change the gradient by up to a quarter, or by 0.04 × 10²¹ V/m² where it is small.", "Where the asymmetry is near 1, Vzz's sign and axis say little."]}, "run_times": {"this_property": ["Our DFT code, r²SCAN single point with electric field gradients, 2 runs (20 atoms): 32 s (200 k-points) and 47 s (396 k-points) on 16 vCPUs (AMD EPYC).", "Our DFT code, r²SCAN single point (20 atoms, 200 k-points): 32 s on 16 vCPUs (AMD EPYC).", "Together these used 30 vCPU-minutes."]}}